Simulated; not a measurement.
{"formula": "Ca2Au3Sb", "space_group": "Fmmm", "property": "Bader charges", "method": {"name": "r²SCAN, with Bader's analysis of the density", "program": "our DFT code", "known_error": "In our tests on over 100 crystals, our DFT code's and VASP's mean charges of an element differed by 0.01 e in the median, and by about 0.3 e at most, in perchlorates, where our DFT code's match a calculation with all the electrons."}, "notes": ["A Bader charge is not an oxidation state: in a salt it's usually smaller, and in an alloy it also counts how the atoms share the space.", "Our own script averages the atoms' charges, and gives any maximum of the density on a bond between two like atoms of a non-metal or metalloid to those atoms.", "Electrons between the atoms, as in an electride, count as an atom's unless the density has a maximum there.", "The values leave out spin–orbit coupling."], "structure": {"cell": {"a": 7.612, "b": 9.443, "c": 16.135}, "sites": [["Ca", "8f", 0.25, 0.25, 0.25], ["Ca", "8g", 0.2332, 0, 0], ["Au", "8i", 0, 0, 0.1683], ["Au", "16m", 0, 0.248, 0.0841], ["Sb", "8i", 0, 0, 0.3368]], "relaxed_in": "r²SCAN", "starting_structure": "a calculated one from the Alexandria database"}, "values": {"mean_charges_e": {"Ca": 1.47, "Au": -0.81, "Sb": -0.51}, "mean_basin_volumes_Å3": {"Ca": 14.2, "Au": 28.5, "Sb": 31.3}}, "ground_state": {"method": "r²SCAN", "program": "our DFT code", "energy_above_hull_meV_per_atom": 40, "magnetic_order": "none"}, "run_times": {"this_property": ["Our DFT code, r²SCAN single point with Bader charges (12 atoms, 297 k-points): 47 s on 4 vCPUs (AMD EPYC)."]}}